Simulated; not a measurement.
{"formula": "Ti2V4As3N3", "space_group": "C2/c", "property": "orbital make-up of the electronic states", "method": {"name": "r²SCAN, with Löwdin's projections of the states", "program": "our DFT code", "known_error": "In our tests on 61 crystals, our DFT code and VASP agreed within 0.05 eV on a centre and 1 point on a share nine times in ten, but another choice of orbitals often changes a share by 10 to 60% of itself, and typically moves a centre by 0.1 eV, or by 0.3 for an early metal's d and 0.7 for a metal's p."}, "notes": ["Our DFT code projects the states on free atoms' orbitals, made orthogonal by Löwdin's method, and our own script averages over energy, so counts and shares are approximate.", "A shell's centre is the mean energy of the middle 80% of its filled states, over all its element's atoms, and its marks are the means around their 10% and 90% points. Its count includes its share of the bonds, so a formally empty shell has one too.", "What a shell has below the lowest energy that is counted, as in the 2s bands of N, O and F, is left out, so its count can be short.", "Energies are from the Fermi level, and states are counted down to −12 eV, or −17 for As 4s. A shell may have gaps between its marks, so its centre is a mean and needn't be a level. Weight in a distant band can pull a mark far out, and the centre too.", "Densities of states are of both spins, and are converged to about 5%, except beside narrow peaks and in dips. Those at the Fermi level are averaged over about 0.1 eV, so beside a steep edge they take in its tail.", "The rest of the states lies in shells that aren't named, such as most elements' outer s, or in no orbital, as between the atoms. Most metals' empty p shells aren't projected on, so their neighbours' counts and shares take in part of that weight.", "The remaining notes are on the crystal's structure and ground state.", "r²SCAN can give a metal moments that are too large, or that the real one lacks, and can choose the wrong order."], "values": {"filled_shells": {"Ti 3d": {"electrons_per_atom": 2.7, "centre_eV": -3.37, "lower_mark_eV": -6.6, "upper_mark_eV": -0.8}, "V 3d": {"electrons_per_atom": 3.8, "centre_eV": -2.68, "lower_mark_eV": -6.3, "upper_mark_eV": -0.6}, "As 4s": {"electrons_per_atom": 1.6, "centre_eV": -12.03, "lower_mark_eV": -13.6, "upper_mark_eV": -8.5}, "As 4p": {"electrons_per_atom": 3.6, "centre_eV": -4.08, "lower_mark_eV": -6.6, "upper_mark_eV": -1.3}, "N 2p": {"electrons_per_atom": 4.2, "centre_eV": -5.96, "lower_mark_eV": -7.2, "upper_mark_eV": -4.2}}, "states_at_the_fermi_level_per_eV_per_atom": 0.42, "mean_states_per_eV_per_atom_in_ranges_from_the_fermi_level": {"−1.5 to 0 eV": 0.49, "−0.3 to 0 eV": 0.23, "0 to 0.3 eV": 0.58, "0 to 1.5 eV": 0.82}, "shares_at_the_fermi_level_percent": {"V 3d": 61, "Ti 3d": 22, "As 4p": 11, "N 2p": 3, "As 4s": 1, "the rest": 2}, "states_at_the_fermi_level_per_eV_per_atom_of_its_element": {"Ti 3d": 0.55, "V 3d": 0.76, "As 4s": 0.013, "As 4p": 0.18, "N 2p": 0.052}}, "structure": {"cell": {"a": 9.403, "b": 5.436, "c": 11.868, "beta": 105.35}, "sites": [["Ti", "8f", 0.0529, 0.0846, 0.9032], ["V", "8f", 0.1125, 0.4213, 0.0868], ["V", "8f", 0.2185, 0.414, 0.4134], ["As", "4e", 0, 0.5678, 0.25], ["As", "8f", 0.1742, 0.0917, 0.2496], ["N", "4c", 0.25, 0.25, 0], ["N", "8f", 0.0808, 0.2429, 0.5001]], "relaxed_in": "r²SCAN", "starting_structure": "a calculated one from the Open Quantum Materials Database"}, "ground_state": {"method": "r²SCAN", "program": "our DFT code", "energy_above_hull_meV_per_atom": 126, "magnetic_order": "antiferromagnetic"}, "notes_on_the_results": {"notes": ["Within 1.5 eV of the Fermi level the density of states, per eV and atom and averaged over about 0.1 eV, is highest (1.11) at the upper end of that range. Within 1.5 eV of the Fermi level it is lowest (0.15) at −0.25 eV."]}, "run_times": {"this_property": ["Our DFT code, r²SCAN single point with density of states (24 atoms, 8×8×8 k-mesh, 15×15×15 k-mesh for the density of states, spin-polarised): 28 min on 16 vCPUs (Intel Xeon)."]}}